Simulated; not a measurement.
{"formula": "Ag3ZrCl8", "space_group": "C222", "property": "a calculation that gave no result", "of": {"calculation": "the spins' linear response", "settings": {"transition": "Curie", "functional": "r2SCAN"}}, "method": {"name": "the spins' linear response, for the crystal as relaxed in r²SCAN+rVV10", "program": "dft"}, "notes": ["The remaining notes are on the crystal's structure and ground state.", "Without a U, r²SCAN+rVV10 can turn an insulating oxide or halide with moments into a metal.", "r²SCAN+rVV10 can give a metal moments that are too large, or that the real one lacks, and can choose the wrong order."], "caution": "The crystal's structure or ground state is in some doubt; see the notes after the results.", "structure": {"cell": {"a": 7.093, "b": 10.991, "c": 7.655}, "sites": [["Ag", "2a", 0, 0, 0], ["Ag", "4k", 0.25, 0.25, 0.7635], ["Zr", "2d", 0, 0, 0.5], ["Cl", "4g", 0, 0.2293, 0], ["Cl", "4h", 0, 0.2286, 0.5], ["Cl", "8l", 0.2517, -0.0041, 0.7228]], "relaxed_in": "r²SCAN+rVV10", "starting_structure": "a calculated one from the Alexandria database"}, "ground_state": {"method": "r²SCAN+rVV10", "program": "dft", "energy_above_hull_meV_per_atom": 34, "magnetic_order": "ferromagnetic", "kind_of_order_is_decided_in_this_method": false}, "notes_on_the_results": {"notes": ["The calculation in r²SCAN gave no ordering temperature. On the response's finer mesh some of its spins lose over half of their moment, which makes it another magnetic state, so there are no values.", "The remaining notes are on the crystal's structure and ground state.", "The magnetic order is undecided, since the lowest states are too close to rank with confidence.", "The ground state's Fermi level lies about 0.6 eV below a gap of about 1.7 eV, with 1 hole between them for every 12 atoms."]}, "run_times": {"this_calculation": ["r²SCAN single point (12 atoms, 48 k-points, spin-polarised, light settings): 28 s on 4 vCPUs (Intel Xeon).", "r²SCAN single point with exchange couplings (12 atoms, 384 k-points, spin-polarised): 51 min on 16 vCPUs (Intel Xeon).", "Together these used 14 vCPU-hours."]}}